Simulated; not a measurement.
{"formula": "Bi2RuO6", "space_group": "C2/m", "property": "band gap and magnetic moments under pressure", "method": {"name": "r²SCAN, from cells of slightly less and more volume with the shape and atoms relaxed, at 0 K", "program": "dft", "known_error": "In our tests of r²SCAN on nine mostly stiff crystals without moments, the gap's dE/d ln V was on average 1.0 eV from the measured one and its dE/dP 7 meV per GPa, though a soft crystal's error per GPa can be many times that, and those tests say nothing of a magnet's slopes."}, "notes": ["The remaining notes are on the crystal's structure and ground state.", "The ground state's band edges weren't searched for again with spin–orbit coupling, so its gap with that may be too wide. The ground state's two gaps alone don't show whether spin–orbit coupling has inverted the bands.", "The magnetic orders were compared without spin–orbit coupling, which is strong on Ru, and can change which is lowest.", "r²SCAN can choose the wrong magnetic order, or give one to a crystal that really has none."], "caution": "Some of these results are doubtful; see the notes after them.", "values": {"gap_slope_with_pressure_meV_per_GPa": -1.6, "gap_slope_with_log_volume_eV": 0.18, "least_direct_gap_slope_with_log_volume_eV": 0.07, "log_moment_slope_with_log_volume": 1.2, "hydrostatic_bulk_modulus_GPa": 107}, "structure": {"cell": {"a": 15.846, "b": 3.809, "c": 8.064, "beta": 102}, "sites": [["Bi", "4i", 0.1629, 0, 0.0712], ["Bi", "4i", 0.177, 0, 0.6068], ["Ru", "4i", 0.4977, 0, 0.2951], ["O", "4i", 0.0045, 0, 0.7016], ["O", "4i", 0.2312, 0, 0.3635], ["O", "4i", 0.2549, 0, 0.8826], ["O", "4i", 0.3887, 0, 0.1693], ["O", "4i", 0.4258, 0, 0.8363], ["O", "4i", 0.4222, 0, 0.4894]], "relaxed_in": "r²SCAN", "starting_structure": "a guess, made by putting other elements into another crystal's structure, and relaxing or resizing it with learned potentials"}, "ground_state": {"method": "r²SCAN", "program": "dft", "energy_above_hull_meV_per_atom": 0, "band_gap_eV": 0.4, "band_gap_with_spin_orbit_eV": 0.38, "magnetic_order": "antiferromagnetic"}, "notes_on_the_results": {"notes": ["With 1% less and more volume (steps of 0.01 in ln V), and the shape and atoms relaxed, in the same magnetic order, the pressure changes by +1.10 and −1.04 GPa, which is a bulk modulus of 107 GPa. Each 1% of volume changes a by 0.54%, b by 0.09% and c by 0.36%, and the angles too.", "The r²SCAN gap changes by −3 meV when squeezed and by 0 meV when stretched, so dE/d ln V is 0.18 eV and dE/dP is −1.6 meV per GPa. The two sides differ, so that slope is rough.", "The least direct gap changes by −2 meV when squeezed and by −1 meV when stretched, so its dE/d ln V is 0.07 eV and its dE/dP is −0.7 meV per GPa. The two sides differ, so that slope is rough.", "The integral of the spin density's size, which is 0.15 μB per atom, changes by −1.23% when squeezed and by +1.16% when stretched, so d ln m/d ln V is 1.20.", "A slope of under 1 eV in the volume is within the method's error, so even its sign is unsure.", "Spin–orbit coupling may invert the bands, and these values, which leave it out, could then be far off.", "The remaining notes are on the crystal's structure and ground state.", "Without a U, the gap in r²SCAN of a compound with moments on an open d shell can be several times too narrow."]}, "run_times": {"this_property": ["r²SCAN relaxation in a fixed cell, 9 runs (36 atoms, 100 k-points, spin-polarised): from 2.8 min (3 steps) to 10 min (10 steps) on 16 vCPUs, summing to 43 min.", "r²SCAN single point with band energies, 3 runs (36 atoms, 100 k-points, bands at 57 k-points, spin-polarised): 57 to 99 s each on 16 vCPUs (AMD EPYC), summing to 3.8 min.", "Together these used 12 vCPU-hours."]}}